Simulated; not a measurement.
{"material": "amorphous Ge₂₁As₂₀S₅₉", "family": "selector and phase-change alloys", "design": {"base": "S", "second": "As", "second_percent": 20, "third": "Ge", "third_percent": 21, "fourth": null, "fourth_percent": 0}, "nominal_atomic_percent": {"As": 20.0, "Ge": 21.0, "S": 59.0}, "method": "One cell of this glass, which learned potentials quenched from the melt and DFT then relaxed. One cell's values scatter about the glass's. The melts were cooled under a load, which was chosen to bring six trial glasses near their measured densities. So fast a quench leaves more disorder than a real glass has, and the composition may really crystallise or unmix. VASP then calculated the cells in r²SCAN+rVV10 at one k-point, without spin. A cell counts as relaxed if no force is over 0.15 eV/Å. A learned potential proposes how the ions follow a strain or a field, and directions in which it slides are pinned. That can leave one cell's modulus a fifth too high. The moduli are Voigt's averages, an upper bound. Neighbours are counted within 0.4 Å of the sum of their covalent radii but not across four-membered rings, and their means are over the atoms. The mean bond length averages each kind of bond's median. The formation energy is from the elements' crystals and molecules, whose runs had their own cutoff and k-meshes, with no correction. The electrons' responses are plain r²SCAN's. The spectrum is of independent electrons on a finer mesh, with the empty bands raised by HSE06's shift. Tauc's line is fitted where α is 100,000 to 400,000 per cm. The index is at 1550 nm, from that spectrum alone. The index leaves out the defects' absorption, below the Tauc gap or under 0.25 eV in r²SCAN. A nearly gapless cell's index can be a fifth from the others'.", "check_against_measurements": {"summary": "Against measurements on chalcogenide films and glasses, this method's mean error, and its root-mean-square error in a change, were: density 3% low and 4% (32 cases, and 1 with no value); Young's modulus 14% low and 20% (32 cases); index 7% high and 11% (18 cases); dielectric constant κ 4% high and 24% (8 cases, and 2 with no value); Tauc gap 22% low and 29% (27 cases). Over amorphous materials of all sorts, they were 1% high and 2% for 50 bond lengths, and 1% high and 13% for 53 coordination numbers. Between like materials the Tauc gap did no better than predicting no change. There were too few cases to judge dielectric constant κ. No formation energy or thermal conductivity was compared.", "properties": {"density": {"bar": "met", "least_change_taken_as_resolved": "10%"}, "Young's modulus": {"bar": "missed, with an error in a change of 20%, against a bar of 13% and 44% for predicting no change", "least_change_taken_as_resolved": "22%"}, "refractive index": {"bar": "missed, with an error in a change of 11%, against a bar of 3.5% and 22% for predicting no change", "least_change_taken_as_resolved": "13%"}, "mean bond length": {"bar": "missed, with an error in a change of 2.7% among films, against a bar of 2% and 22% for predicting no change", "least_change_taken_as_resolved": "4%"}, "mean coordination number": {"bar": "missed, with an error in a change of 13% (15% among films), against a bar of 10% and 69% for predicting no change", "least_change_taken_as_resolved": "17%"}}, "failed": {"Tauc gap, between like materials": "an error in a change of 29%, against a bar of 9% and 24% for predicting no change"}}, "atoms_in_the_cell": {"As": 20, "Ge": 21, "S": 59}, "density_g_per_cm3": 3.083, "youngs_modulus_gpa": 13.007, "mean_coordination": 2.58, "mean_bond_length_angstrom": 2.274, "formation_energy_ev_per_atom": -0.175, "static_dielectric_constant": 8.484, "refractive_index": 2.358, "tauc_gap_ev": 1.918, "bulk_modulus_gpa": 11.065, "shear_modulus_gpa": 4.987, "electronic_dielectric_constant": 5.818, "hse06_gap_between_levels_at_gamma_ev": 0.746, "failures": [], "structure_from_the_learned_potential": {"cubic_cell_side_angstrom": 13.815, "positions_angstrom": {"As": [[12.479, 10.619, 12.512], [2.988, 9.715, 7.315], [10.587, 2.043, 2.299], [1.116, 12.169, 11.211], [3.647, 0.868, 0.061], [2.594, 12.19, 7.69], [11.289, 10.561, 5.089], [5.382, 10.329, 4.588], [6.581, 9.374, 6.601], [12.515, 7.648, 6.928], [9.092, 4.727, 8.496], [1.683, 12.207, 4.368], [1.194, 7.385, 1.012], [4.388, 0.06, 2.343], [4.038, 4.798, 11.563], [4.892, 7.062, 12.18], [2.628, 3.182, 2.095], [7.027, 12.461, 8.875], [1.365, 1.265, 1.092], [11.437, 13.395, 8.461]], "Ge": [[9.935, 5.094, 11.871], [0.161, 5.957, 4.065], [6.215, 8.172, 0.837], [0.015, 0.392, 6.418], [10.404, 12.469, 2.424], [0.387, 1.893, 9.411], [7.41, 1.6, 8.43], [9.131, 5.078, 3.179], [5.37, 4.26, 8.536], [11.9, 5.76, 1.087], [8.27, 11.144, 7.147], [8.282, 13.126, 0.391], [3.185, 9.812, 13.169], [1.015, 3.323, 11.829], [3.78, 4.999, 5.43], [9.919, 8.076, 7.01], [8.996, 10.687, 11.956], [8.978, 7.841, 11.954], [6.963, 13.23, 4.71], [6.076, 6.576, 4.499], [8.107, 2.08, 2.266]], "S": [[0.406, 0.327, 4.26], [12.894, 7.449, 0.08], [13.631, 12.5, 13.041], [3.604, 5.299, 9.379], [7.214, 1.671, 4.241], [10.093, 10.212, 8.0], [8.745, 0.096, 9.455], [4.769, 5.116, 3.435], [5.968, 2.525, 9.843], [13.18, 9.353, 5.711], [7.082, 5.733, 8.691], [9.772, 8.958, 4.87], [11.185, 4.156, 13.456], [10.517, 13.242, 0.314], [5.094, 10.064, 8.162], [12.619, 0.434, 10.138], [2.753, 12.258, 2.42], [7.689, 4.221, 1.749], [13.434, 4.627, 2.307], [6.269, 8.521, 3.382], [4.476, 6.662, 0.539], [13.456, 3.856, 10.134], [4.213, 3.008, 0.496], [13.779, 2.297, 13.493], [8.606, 2.949, 7.164], [10.868, 11.444, 11.052], [3.099, 8.281, 11.553], [9.509, 9.266, 13.596], [8.156, 12.011, 2.35], [5.097, 10.149, 0.409], [3.138, 11.788, 12.129], [7.438, 12.198, 12.406], [10.806, 0.36, 3.771], [7.168, 1.2, 0.411], [2.173, 1.722, 10.771], [3.31, 9.607, 5.094], [7.843, 9.242, 10.67], [10.488, 3.525, 4.019], [11.75, 1.1, 6.859], [4.809, 6.79, 6.325], [10.748, 6.945, 10.915], [1.351, 1.85, 7.427], [12.187, 5.989, 5.379], [9.549, 3.486, 10.399], [8.115, 5.851, 5.037], [3.327, 13.003, 5.736], [10.265, 6.754, 2.224], [6.155, 0.083, 7.289], [3.574, 1.767, 3.566], [1.561, 4.804, 5.488], [9.0, 12.644, 5.695], [8.032, 5.984, 12.667], [0.303, 12.178, 7.365], [0.168, 10.121, 10.878], [1.993, 5.22, 12.377], [11.714, 10.751, 2.775], [1.388, 9.617, 0.689], [0.848, 7.884, 3.233], [4.687, 3.306, 6.615]]}}, "structure_relaxed_by_dft": {"cubic_cell_side_angstrom": 13.834, "positions_angstrom": {"As": [[12.511, 10.699, 12.511], [3.145, 9.683, 6.993], [10.581, 1.972, 2.305], [1.17, 12.228, 11.255], [3.675, 0.943, 0.024], [2.71, 12.176, 7.54], [11.423, 10.601, 5.067], [5.721, 10.324, 4.354], [6.749, 9.406, 6.506], [12.552, 7.653, 6.959], [9.054, 4.615, 8.578], [1.686, 12.233, 4.299], [1.143, 7.432, 1.049], [4.304, 0.132, 2.341], [3.928, 4.816, 11.517], [4.837, 7.032, 12.244], [2.728, 3.378, 1.962], [6.865, 12.442, 9.015], [1.428, 1.428, 1.103], [11.17, 13.57, 8.529]], "Ge": [[9.888, 5.003, 11.929], [0.103, 5.979, 4.066], [6.243, 8.205, 0.747], [0.051, 0.342, 6.434], [10.503, 12.435, 2.425], [0.393, 1.858, 9.381], [7.23, 1.609, 8.55], [9.205, 5.027, 3.231], [5.299, 4.346, 8.528], [11.915, 5.709, 1.08], [8.317, 11.216, 7.297], [8.304, 13.06, 0.457], [3.137, 9.85, 13.314], [0.905, 3.313, 11.834], [3.806, 5.097, 5.397], [9.97, 8.212, 7.034], [9.042, 10.662, 12.001], [9.011, 7.788, 11.953], [6.957, 13.207, 4.835], [6.221, 6.539, 4.491], [8.094, 2.029, 2.348]], "S": [[0.386, 0.322, 4.262], [12.896, 7.385, 0.028], [13.665, 12.56, 13.072], [3.569, 5.476, 9.351], [7.159, 1.643, 4.314], [10.239, 10.362, 8.042], [8.393, 0.166, 9.791], [4.851, 5.133, 3.424], [5.778, 2.62, 9.884], [13.271, 9.368, 5.792], [7.084, 5.729, 8.718], [9.898, 9.014, 4.849], [11.175, 4.079, 13.497], [10.539, 13.248, 0.326], [5.156, 10.192, 7.913], [12.776, 0.195, 9.979], [2.601, 12.416, 2.283], [7.726, 4.183, 1.809], [13.461, 4.602, 2.32], [6.635, 8.399, 3.288], [4.516, 6.629, 0.596], [13.307, 3.734, 10.144], [4.354, 3.067, 0.429], [13.749, 2.267, 13.511], [8.517, 2.85, 7.256], [10.839, 11.604, 11.13], [3.02, 8.295, 11.722], [9.646, 9.201, 13.576], [8.261, 11.929, 2.41], [4.96, 10.165, 0.674], [3.168, 11.806, 12.208], [7.388, 12.028, 12.571], [10.811, 0.303, 3.801], [7.174, 1.119, 0.483], [2.145, 1.757, 10.79], [3.586, 9.766, 4.767], [7.934, 9.231, 10.647], [10.543, 3.448, 4.054], [11.737, 0.955, 6.782], [4.898, 6.881, 6.269], [10.733, 6.805, 10.897], [1.316, 1.905, 7.386], [12.157, 6.01, 5.392], [9.423, 3.369, 10.495], [8.228, 5.777, 5.124], [3.358, 13.099, 5.62], [10.282, 6.714, 2.218], [6.027, 0.046, 7.42], [3.539, 1.91, 3.509], [1.581, 4.896, 5.469], [8.992, 12.754, 5.863], [8.018, 5.972, 12.727], [0.423, 12.154, 7.3], [0.182, 10.205, 10.877], [1.891, 5.222, 12.365], [11.873, 10.755, 2.744], [1.265, 9.678, 0.716], [0.667, 7.955, 3.226], [4.652, 3.382, 6.614]]}}, "run_times": ["melt and quench on a learned NEP in LAMMPS, and an anneal on PET-MAD-S 1.6, 6 runs (100 atoms): 1,213 to 1,430 s each on 4 vCPUs (AMD EPYC).", "r²SCAN+rVV10 relaxation in VASP, 6 runs (100 atoms): 318 to 749 s each on 16 vCPUs (AMD EPYC, Intel Xeon).", "r²SCAN response to a field in VASP, 4 runs (100 atoms): 1,762 to 3,090 s each on 16 vCPUs (AMD EPYC).", "r²SCAN+rVV10 force constants in VASP, 4 runs (100 atoms): 526 to 669 s each on 16 vCPUs (AMD EPYC).", "r²SCAN+rVV10 elastic constants in VASP, 6 runs (100 atoms): 755 to 1,237 s each on 16 vCPUs (AMD EPYC).", "HSE06 levels in VASP, 4 runs (100 atoms): 141 to 218 s each on 16 vCPUs (AMD EPYC, Intel Xeon).", "r²SCAN optical spectrum in VASP, 4 runs (100 atoms): 422 to 841 s each on 16 vCPUs (AMD EPYC, Intel Xeon)."]}